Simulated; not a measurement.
{"formula": "Mn3Au11", "space_group": "C2/m", "property": "surface energy and work function", "of": {"face": "(2 0 -1)", "termination": "half a plane of Au, with half a plane of Au at 0.31 Å, half a plane of Au at 0.62 Å, Au at 0.96 Å, Au at 1.31 Å and Mn at 1.62 Å beneath it as cut"}, "method": {"name": "r²SCAN on a slab", "program": "dft", "known_error": "In our r²SCAN tests on four faces of Fe and Ni, work functions were 0.25 to 1.0 eV too low, and Fe's mean surface energy matched measurement; other magnets' are untested."}, "notes": ["The slab was started in the crystal's magnetic order, and no other was tried at the face.", "The surface stress is rough: in our test on one face of a metal, it went from 0.8 to 1.9 N/m with the mesh and the thickness.", "The moments are sizes, for each element's outermost atoms, however deep those lie. Each is within a sphere whose radius is about 0.4 of its atom's shortest bond, so a change in that bond at the face changes the value by that alone.", "The cut isn't flat, but goes round some atoms.", "The cut breaks 35.8 Au–Au (2.85 to 2.99 Å) and 17.0 Mn–Au (2.85 to 2.94 Å) bonds per nm², for the two new faces together.", "The slab is bare and stoichiometric. A learned potential (PET-OMat) chose its cut and starting positions, from which r²SCAN relaxed it. A reconstruction may have been missed, and no other thickness was tried.", "The values leave out spin–orbit coupling.", "The remaining notes are on the crystal's structure and ground state.", "r²SCAN can give a metal moments that are too large, or that the real one lacks, and can choose the wrong order."], "structure": {"cell": {"a": 9.195, "b": 4.023, "c": 13.017, "beta": 98.16}, "sites": [["Mn", "2a", 0, 0, 0], ["Mn", "4i", 0.4276, 0, 0.6449], ["Au", "2c", 0, 0, 0.5], ["Au", "4i", 0.1411, 0, 0.2154], ["Au", "4i", 0.1402, 0, 0.7109], ["Au", "4i", 0.2845, 0, 0.4288], ["Au", "4i", 0.2871, 0, 0.9307], ["Au", "4i", 0.4316, 0, 0.1421]], "relaxed_in": "r²SCAN", "starting_structure": "a calculated one from the Materials Cloud three-dimensional crystals database, as copied in the data set Massive Atomic Diversity", "slab": {"atoms": 84, "thickness_A": 13.5, "surface_cell": {"a": 4.02, "b": 26.35, "gamma": 90.0}}}, "values": {"surface_energy_J_per_m2": 1.2, "work_function_eV": 4.72, "tensile_surface_stress_averaged_over_directions_N_per_m": 1.4, "outer_atoms_move_out_from_slab_middle_A": {"Au": -0.21}, "moment_within_spheres_of_topmost_atoms_μB": {"Mn": 4.31}, "their_moment_within_spheres_in_the_crystal_μB": {"Mn": 4.31}}, "ground_state": {"method": "r²SCAN", "program": "dft", "energy_above_hull_meV_per_atom": 3, "magnetic_order": "antiferromagnetic"}, "notes_on_the_results": {"notes": ["Another cut of this face gives 1.19 J/m²."]}, "run_times": {"this_property": ["The learned potential PET-OMat, first guess at the structure, which DFT may not use (28 atoms): 16 s on 4 vCPUs (Intel Xeon).", "The learned potential PET-OMat, screening and relaxations of candidate slabs, 3 runs (at most 96 atoms): from 61 s (1 face) to 2.2 min (9 faces) on 16 vCPUs, summing to 4.3 min.", "r²SCAN relaxation in a fixed cell, 5 runs (spin-polarised, cell with vacuum): from 3.4 min (28 atoms, 81 k-points, 4 steps) to 8.9 min (56 atoms, 40 k-points, 4 steps) on 16 vCPUs (Intel Xeon), summing to 29 min.", "r²SCAN single point, 9 runs (spin-polarised): from 3.6 min (28 atoms, 196 k-points, cell with vacuum) to 14 min (56 atoms, 88 k-points, cell with vacuum) on 16 vCPUs (Intel Xeon), summing to 81 min.", "Together these used 31 vCPU-hours.", "These runs were for 5 cuts of its faces together."]}}